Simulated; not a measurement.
{"formula": "YMoN3", "space_group": "P2_1/m", "property": "band gap under pressure", "method": {"name": "r²SCAN, from cells of slightly less and more volume with the shape and atoms relaxed, at 0 K", "program": "dft", "known_error": "In our tests of r²SCAN on nine mostly stiff crystals without moments, the gap's dE/d ln V was on average 1.0 eV from the measured one and its dE/dP 7 meV per GPa, though a soft crystal's error per GPa can be many times that."}, "notes": ["The remaining notes are on the crystal's structure and ground state.", "The gap in r²SCAN is typically 20 to 30% too narrow, by our tests."], "caution": "Some of these results are doubtful; see the notes after them.", "structure": {"cell": {"a": 5.703, "b": 3.632, "c": 7.932, "beta": 109.13}, "sites": [["Y", "2e", 0.1997, 0.25, 0.3981], ["Mo", "2e", 0.3888, 0.25, 0.8177], ["N", "2e", 0.0751, 0.25, 0.652], ["N", "2e", 0.5641, 0.25, 0.6635], ["N", "2e", 0.6295, 0.25, 0.0923]], "relaxed_in": "r²SCAN", "starting_structure": "a calculated one from the Alexandria database"}, "values": {"gap_slope_with_pressure_meV_per_GPa": -40.6, "gap_slope_with_log_volume_eV": 3.8, "least_direct_gap_slope_with_log_volume_eV": 5.03, "hydrostatic_bulk_modulus_GPa": 93.6}, "ground_state": {"method": "r²SCAN", "program": "dft", "energy_above_hull_meV_per_atom": 51, "band_gap_eV": 1.18, "magnetic_order": "none"}, "notes_on_the_results": {"notes": ["With 2% less and more volume (steps of 0.02 in ln V), and the shape and atoms relaxed, the pressure changes by +1.88 and −1.86 GPa, which is a bulk modulus of 93.6 GPa. Each 1% of volume changes a by 0.29%, b by 0.34% and c by 0.55%, and the angles too.", "The r²SCAN gap changes by −77 meV when squeezed and by +75 meV when stretched, so dE/d ln V is 3.80 eV and dE/dP is −40.6 meV per GPa.", "The least direct gap changes by −101 meV when squeezed and by +101 meV when stretched, so its dE/d ln V is 5.03 eV and its dE/dP is −53.8 meV per GPa.", "Its elastic constants didn't settle whether the structure is mechanically stable, and these results are for it with its symmetry kept.", "The remaining notes are on the crystal's structure and ground state.", "The crystal lies 51 meV per atom above another structure of this formula, one from the Materials Project in space group C2/c."]}, "run_times": {"this_property": ["r²SCAN relaxation in a fixed cell, 9 runs (10 atoms, 240 k-points): from 7 s (4 steps) to 25 s (6 steps) on 16 vCPUs, summing to 2.2 min.", "r²SCAN single point with band energies, 3 runs (10 atoms, 60 k-points, bands at 59 k-points): 16 s each on 4 vCPUs (Intel Xeon), summing to 48 s.", "Together these used 38 vCPU-minutes."]}}